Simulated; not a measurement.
{"formula": "Cs6Au3Br2Cl", "space_group": "C2/m", "property": "electric field gradients and quadrupole couplings", "method": {"name": "r²SCAN+rVV10", "program": "dft", "known_error": "These runs use's own PAW data, which differ from the ground state's."}, "notes": ["The gradients are for atoms at rest. Vzz is the tensor's principal value of largest size. A coupling is the size of eQVzz/h, for the isotope's tabulated quadrupole moment Q (Stone, IAEA, INDC(NDS)-0833, 2021). A site's number counts its element's sites in the structure's order.", "Spin–orbit coupling is left out, which can move the gradients at and beside Au. In our tests it moved some heavy elements' by next to nothing, and Bi's in Bi₂Se₃ by over half.", "The remaining notes are on the crystal's structure and ground state.", "In our tests on compounds of Rh, Ir, Pd, Pt or Au with oxygen or a halogen, the gap in r²SCAN+rVV10 was typically 30 to 50% narrower than HSE06's, which may itself be too wide."], "caution": "Some of these results are doubtful; see the notes after them.", "structure": {"cell": {"a": 8.698, "b": 15.059, "c": 8.809, "beta": 109.22}, "sites": [["Cs", "4i", 0.2585, 0, 0.7483], ["Cs", "8j", 0.244, 0.3376, 0.7457], ["Au", "2a", 0, 0, 0], ["Au", "4g", 0, 0.3293, 0], ["Br", "4h", 0, 0.1658, 0.5], ["Cl", "2d", 0, 0.5, 0.5]], "relaxed_in": "r²SCAN+rVV10", "starting_structure": "a calculated one from the Alexandria database"}, "values": {"sites": {"Cs1": {"Vzz_1e21_V_per_m2": 0.46, "asymmetry": 0.12, "isotope": "133Cs", "quadrupole_coupling_size_MHz": 0.038, "highest_NQR_line_MHz": 0.008}, "Cs2": {"Vzz_1e21_V_per_m2": 0.55, "asymmetry": 0.61, "isotope": "133Cs", "quadrupole_coupling_size_MHz": 0.046, "highest_NQR_line_MHz": 0.009}, "Au1": {"Vzz_1e21_V_per_m2": 0.81, "asymmetry": 0.85, "Vzz_axis": "at 43° to its shortest bond (to Cs)", "isotope": "197Au", "quadrupole_coupling_size_MHz": 10.8, "highest_NQR_line_MHz": 6.0}, "Au2": {"Vzz_1e21_V_per_m2": 0.65, "asymmetry": 0.76, "Vzz_axis": "at 45° to its shortest bond (to Cs)", "isotope": "197Au", "quadrupole_coupling_size_MHz": 8.57, "highest_NQR_line_MHz": 4.68}, "Br": {"Vzz_1e21_V_per_m2": -0.177, "asymmetry": 0.01, "isotope": "79Br", "quadrupole_coupling_size_MHz": 1.32, "highest_NQR_line_MHz": 0.662}, "Cl": {"Vzz_1e21_V_per_m2": 0.129, "asymmetry": 0.13, "isotope": "35Cl", "quadrupole_coupling_size_MHz": 0.255, "highest_NQR_line_MHz": 0.128}}}, "ground_state": {"method": "r²SCAN+rVV10", "program": "dft", "energy_above_hull_meV_per_atom": 78, "magnetic_order": "none"}, "notes_on_the_results": {"notes": ["By Löwdin's projections in the DFT code, Au1's d orbitals hold 9.83 electrons, and dxy + dx²−y² − (dxz + dyz)/2 − dz² is 0.00, with z along the axis of Vzz; Au2's d orbitals hold 9.83 electrons, and dxy + dx²−y² − (dxz + dyz)/2 − dz² is 0.00, with z along the axis of Vzz. These counts move charge from anions to cations, so they compare only between sites with like neighbours, and to about 0.03 electron. A positive imbalance makes Vzz more positive, but uneven p orbitals, which aren't counted, often outweigh it.", "The gradient at Au1 and Au2 is less sure than the known error says. Those of linear gold(I) were 11 to 38% too small, and those of square-planar gold(III) up to 1.9 mm/s off, most of all where the measured one is near zero.", "Where the asymmetry is near 1, Vzz's sign and axis say little."]}, "run_times": {"this_property": ["r²SCAN+rVV10 single point with electric field gradients (12 atoms, 84 k-points): 62 s on 4 vCPUs (Intel Xeon).", "r²SCAN+rVV10 single point (12 atoms, 84 k-points): 29 s on 16 vCPUs (Intel Xeon).", "Together these used 12 vCPU-minutes."]}}